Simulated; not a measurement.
{"formula": "MgGaAlS4", "space_group": "I-4", "property": "electronic permittivity and Born charges", "method": {"name": "HSE06 perturbation theory, with the ions held, on the structure from r²SCAN", "program": "dft", "known_error": "In our tests of HSE06 on 19 crystals without moments, the electronic permittivity was typically 2% from the measured one, and at worst 35% too low."}, "notes": ["The indices and the reflectance, at normal incidence, hold well below the gap and above the vibrations, and the polarisability is by Clausius and Mossotti's relation. A single permittivity is a mean over directions, and the single index and the reflectance follow from the mean electronic permittivity. The principal indices are listed lowest first, and the birefringence is their spread.", "Tensors have x along a and y in the plane of a and b, and a Born tensor is that of the atom at its site's listed position, with a row for each direction of the field.", "The structure's stability wasn't tested in HSE06.", "The remaining notes are on the crystal's structure and ground state.", "The gap in r²SCAN is typically 20 to 30% too narrow, by our tests."], "caution": "Some of these results are doubtful; see the notes after them.", "values": {"electronic_permittivity": 4.42, "refractive_index": 2.1, "principal_refractive_indices": [2.093, 2.093, 2.123], "birefringence": 0.031, "reflectance_below_the_gap": 0.126, "electronic_polarisability_Å3_per_formula_unit": 19.7, "electronic_permittivity_tensor": [[4.38, 0, 0], [0, 4.38, 0], [0, 0, 4.51]], "born_charges_e": [{"site": "Mg", "mean": 2.04, "tensor": [[2.19, 0.18, 0], [-0.18, 2.19, 0], [0, 0, 1.74]]}, {"site": "Ga", "mean": 2.64, "tensor": [[2.61, -0.4, 0], [0.4, 2.61, 0], [0, 0, 2.71]]}, {"site": "Al", "mean": 2.51, "tensor": [[2.34, 0.44, 0], [-0.44, 2.34, 0], [0, 0, 2.84]]}, {"site": "S", "mean": -1.8, "tensor": [[-1.61, -0.33, -0.27], [-0.21, -1.96, 0.54], [-0.27, 0.57, -1.82]]}]}, "structure": {"cell": {"a": 5.52, "c": 10.179}, "sites": [["Mg", "2a", 0, 0, 0], ["Ga", "2b", 0, 0, 0.5], ["Al", "2c", 0, 0.5, 0.25], ["S", "8g", 0.2314, 0.242, 0.3676]], "relaxed_in": "r²SCAN", "starting_structure": "a calculated one, made by putting other elements into a structure from the Materials Project or the Crystallography Open Database and relaxing it with the learned potential PET-OMat"}, "ground_state": {"method": "r²SCAN", "program": "dft", "energy_above_hull_meV_per_atom": 8, "magnetic_order": "none"}, "notes_on_the_results": {"notes": ["Those differ slightly, which adds to the error of any difference between the runs, and can by itself fail a check.", "The field's first k-mesh was too coarse, so HSE06's response is from a finer one."]}, "run_times": {"this_property": ["HSE06 single point (7 atoms, 16 k-points): 7 s on 16 vCPUs (AMD EPYC).", "HSE06 DFPT permittivity and Born charges with their ground state (7 atoms, 16 k-points): 2.0 min on 16 vCPUs (AMD EPYC).", "HSE06 DFPT permittivity and Born charges with their ground state (7 atoms, 75 k-points, further k-points of its own for the field's response): 53 s on 16 vCPUs (AMD EPYC).", "Together these used 48 vCPU-minutes."]}}